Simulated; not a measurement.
{"formula": "C6H8N4O2", "space_group": "P2_1/c", "property": "electric field gradients and quadrupole couplings", "method": {"name": "r²SCAN+rVV10", "program": "dft", "known_error": "In our tests on 74 crystals, 83 quadrupole couplings of various elements lay typically 10% from the measured ones, and within 25% four times in five, though small ones can be far off."}, "notes": ["The gradients are for atoms at rest. Vzz is the tensor's principal value of largest size. A coupling is the size of eQVzz/h, for the isotope's tabulated quadrupole moment Q (Stone, IAEA, INDC(NDS)-0833, 2021). A site's number counts its element's sites in the structure's order.", "Our tests had no ²H, and no ¹⁴N in a molecule. Where water or a CH₃, NH₃ or NH₄ group turns, a measured coupling is an average, and can be far smaller."], "caution": "Some of these results are doubtful; see the notes after them.", "structure": {"cell": {"a": 3.492, "b": 12.875, "c": 6.871, "beta": 92.9}, "sites": [["C", "4e", 0.0708, 0.0609, 0.1709], ["C", "4e", 0.1348, 0.6058, 0.4842], ["C", "4e", 0.2183, 0.5477, 0.6569], ["H", "4e", 0.0084, 0.1738, 0.3822], ["H", "4e", 0.2744, 0.7452, 0.3562], ["H", "4e", 0.2937, 0.0684, 0.449], ["H", "4e", 0.5111, 0.7171, 0.5625], ["O", "4e", 0.4129, 0.5857, 0.7971], ["N", "4e", 0.1497, 0.1084, 0.3407], ["N", "4e", 0.2539, 0.7103, 0.4878]], "relaxed_in": "r²SCAN+rVV10", "starting_structure": "a measured one from the Crystallography Open Database"}, "values": {"sites": {"C1": {"Vzz_1e21_V_per_m2": 2.48, "asymmetry": 0.92}, "C2": {"Vzz_1e21_V_per_m2": 1.7, "asymmetry": 0.62}, "C3": {"Vzz_1e21_V_per_m2": 3.28, "asymmetry": 0.47}, "H1": {"Vzz_1e21_V_per_m2": 2.99, "asymmetry": 0.17, "isotope": "2H", "quadrupole_coupling_size_MHz": 0.206, "highest_NQR_line_MHz": 0.164}, "H2": {"Vzz_1e21_V_per_m2": 3.55, "asymmetry": 0.14, "isotope": "2H", "quadrupole_coupling_size_MHz": 0.245, "highest_NQR_line_MHz": 0.192}, "H3": {"Vzz_1e21_V_per_m2": 3.3, "asymmetry": 0.14, "isotope": "2H", "quadrupole_coupling_size_MHz": 0.228, "highest_NQR_line_MHz": 0.179}, "H4": {"Vzz_1e21_V_per_m2": 3.57, "asymmetry": 0.13, "isotope": "2H", "quadrupole_coupling_size_MHz": 0.247, "highest_NQR_line_MHz": 0.193}, "O": {"Vzz_1e21_V_per_m2": -14.9, "asymmetry": 0.21, "isotope": "17O", "quadrupole_coupling_size_MHz": 9.23, "highest_NQR_line_MHz": 2.74}, "N1": {"Vzz_1e21_V_per_m2": -5.48, "asymmetry": 0.44, "Vzz_axis": "at 84° to the line to its nearest atom, an H", "isotope": "14N", "quadrupole_coupling_size_MHz": 2.71, "highest_NQR_line_MHz": 2.33}, "N2": {"Vzz_1e21_V_per_m2": -8.08, "asymmetry": 0.28, "Vzz_axis": "at 71° to the line to its nearest atom, an H", "isotope": "14N", "quadrupole_coupling_size_MHz": 4.0, "highest_NQR_line_MHz": 3.28}}}, "ground_state": {"method": "r²SCAN+rVV10", "program": "dft", "energy_above_hull_meV_per_atom": 161, "magnetic_order": "none"}, "notes_on_the_results": {"notes": ["By Löwdin's projections, N1's p orbital along the axis of Vzz holds 1.60 electrons, and the two across it 1.30 each on average; N2's p orbital along the axis of Vzz holds 1.70 electrons, and the two across it 1.26 each on average. These counts move charge from anions to cations, so they compare only between sites with like neighbours, and to about 0.03 electron. In our tests such counts followed large changes of a gradient, but not always those of about 10%.", "Where the asymmetry is near 1, Vzz's sign and axis say little.", "The remaining notes are on the crystal's structure and ground state.", "Its volume ends 6% smaller than in the measured structure from which it began. The calculation leaves out thermal and zero-point expansion.", "In our tests on crystals of molecules, so narrow a gap in r²SCAN+rVV10 was typically 25 to 40% narrower than HSE06's, which may itself be too narrow."]}, "run_times": {"this_property": ["r²SCAN+rVV10 single point with electric field gradients (40 atoms, 128 k-points): 10 s on 16 vCPUs (AMD EPYC).", "r²SCAN+rVV10 single point (40 atoms, 128 k-points): 19 s on 16 vCPUs (AMD EPYC).", "Together these used 7.7 vCPU-minutes."]}}